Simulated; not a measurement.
{"formula": "BaSrTcO4", "space_group": "I4mm", "property": "electric field gradients and quadrupole couplings", "method": {"name": "r²SCAN", "program": "dft", "known_error": "In our tests on 74 crystals, none a known magnet or with a U, 83 quadrupole couplings lay typically 10% from the measured ones, but small ones can be far off, and in four salts with nearly degenerate d orbitals Fe's Mössbauer splittings were mostly 1.6 to 3 times too large."}, "notes": ["The gradients are for atoms at rest. Vzz is the tensor's principal value of largest size. A coupling is the size of eQVzz/h, for the isotope's tabulated quadrupole moment Q (Stone, IAEA, INDC(NDS)-0833, 2021). A site's number counts its element's sites in the structure's order.", "The gradients are those of the magnetic state, whose order, uneven filling of the orbitals or slight distortion can give a site a gradient or an asymmetry that the structure's symmetry forbids. Where it makes a site's atoms differ, the largest is given. An NQR line leaves out the hyperfine field of that order, which would split it.", "The remaining notes are on the crystal's structure and ground state.", "r²SCAN can choose the wrong magnetic order, or give one to a crystal that really has none."], "caution": "The crystal's structure or ground state is in some doubt; see the notes after the results.", "structure": {"cell": {"a": 3.978, "c": 13.055}, "sites": [["Ba", "2a", 0, 0, 0], ["Sr", "2a", 0, 0, 0.2912], ["Tc", "2a", 0, 0, 0.6494], ["O", "2a", 0, 0, 0.4892], ["O", "2a", 0, 0, 0.8042], ["O", "4b", 0, 0.5, 0.153]], "relaxed_in": "r²SCAN", "starting_structure": "a calculated one from the Alexandria database"}, "values": {"sites": {"Ba": {"Vzz_1e21_V_per_m2": -3.56, "asymmetry": 0.01, "isotope": "137Ba", "quadrupole_coupling_size_MHz": 20.3, "highest_NQR_line_MHz": 10.2}, "Sr": {"Vzz_1e21_V_per_m2": -2.3, "asymmetry": 0.01, "isotope": "87Sr", "quadrupole_coupling_size_MHz": 16.9, "highest_NQR_line_MHz": 2.82}, "Tc": {"Vzz_1e21_V_per_m2": -2.22, "asymmetry": 0.01, "isotope": "99Tc", "quadrupole_coupling_size_MHz": 6.91, "highest_NQR_line_MHz": 1.15}, "O1": {"Vzz_1e21_V_per_m2": 5.2, "asymmetry": 0.0, "Vzz_axis": "along c (towards a neighbouring Tc)", "isotope": "17O", "quadrupole_coupling_size_MHz": 3.22, "highest_NQR_line_MHz": 0.965}, "O2": {"Vzz_1e21_V_per_m2": 3.74, "asymmetry": 0.0, "Vzz_axis": "along c (towards a neighbouring Tc)", "isotope": "17O", "quadrupole_coupling_size_MHz": 2.32, "highest_NQR_line_MHz": 0.695}, "O3": {"Vzz_1e21_V_per_m2": 7.27, "asymmetry": 0.03, "Vzz_axis": "at right angles to c (towards a neighbouring Tc)", "isotope": "17O", "quadrupole_coupling_size_MHz": 4.5, "highest_NQR_line_MHz": 1.35}}}, "ground_state": {"method": "r²SCAN", "program": "dft", "energy_above_hull_meV_per_atom": 13, "magnetic_order": "antiferromagnetic"}, "notes_on_the_results": {"notes": ["By Löwdin's projections, O1's p orbital along the axis of Vzz holds 1.59 electrons, and the two across it 1.70 each on average; O2's p orbital along the axis of Vzz holds 1.57 electrons, and the two across it 1.71 each on average; O3's p orbital along the axis of Vzz holds 1.53 electrons, and the two across it 1.71 each on average. These counts move charge from anions to cations, so they compare only between sites with like neighbours, and to about 0.03 electron. In our tests an imbalance of under 0.2 electron followed the gradient poorly.", "The remaining notes are on the crystal's structure and ground state.", "Without a U, the gap in r²SCAN of a compound with moments on an open d shell can be several times too narrow."]}, "run_times": {"this_property": ["r²SCAN single point with electric field gradients (14 atoms, 200 k-points, spin-polarised): 26 s on 16 vCPUs (Intel Xeon).", "r²SCAN single point (14 atoms, 200 k-points, spin-polarised): 25 s on 16 vCPUs (Intel Xeon).", "Together these used 14 vCPU-minutes."]}}